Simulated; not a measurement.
{"formula": "Ca2Ga2O5", "space_group": "Ima2", "property": "large polarons", "method": {"name": "r²SCAN, by Fröhlich's model and Feynman's solution of it, from the band masses, the Born charges and the vibrations at Γ", "program": "dft", "known_error": "In our tests on six simple semiconductors and halides, the electrons' coupling lay within 20% of the value that follows from measurements in five (listed by Devreese, arXiv:cond-mat/0004497) and was half of it in CuCl (whose measured phonon we took from memory), and holes, edges of d or f bands and compounds of Pb, Bi or Po weren't tested."}, "notes": ["Masses are in electron masses, at the polar phonons' energy from each band edge, and α is the Fröhlich coupling. The model leaves out short-range forces, which can trap a carrier whatever its α.", "The remaining notes are on the crystal's structure and ground state.", "The gap in r²SCAN is typically 20 to 30% too narrow, by our tests."], "caution": "Some of these results are doubtful; see the notes after them.", "values": {"electron_frohlich_coupling": 1.68, "electron_polaron_binding_meV": 116, "electron_polaron_mass_m_e": 0.46, "hole_frohlich_coupling": 3.86, "hole_polaron_binding_meV": 280, "hole_polaron_mass_m_e": null, "mean_longitudinal_polar_phonon_meV": 68}, "structure": {"cell": {"a": 14.581, "b": 5.57, "c": 5.351}, "sites": [["Ca", "8c", 0.1071, 0.0276, 0], ["Ga", "4a", 0, 0, 0.4884], ["Ga", "4b", 0.25, 0.5706, 0.0354], ["O", "4b", 0.25, 0.6238, 0.3855], ["O", "8c", 0.0142, 0.7458, 0.2401], ["O", "8c", 0.1411, 0.0702, 0.4581]], "relaxed_in": "r²SCAN", "starting_structure": "a calculated one from the Materials Project"}, "ground_state": {"method": "r²SCAN", "program": "dft", "energy_above_hull_meV_per_atom": 9, "magnetic_order": "none"}, "notes_on_the_results": {"notes": ["ε∞ is 3.62 and ε₀ is 13.5, and 1/ε∞ − 1/ε₀, as a mean over directions, is 0.201. The longitudinal polar modes that screen most lie between 48 and 92 meV.", "Electrons, at Γ: the conductivity mass is 0.33, and α uses ⟨√m⟩² = 0.33. Summed over the polar modes, α is 1.68, and with a mean phonon of 68 meV the length √(ħ/2mω) is 13.0 Å. The polaron is bound by 116 meV, and its mass is 0.46.", "Holes, at Γ: the conductivity mass is 0.92, and α uses ⟨√m⟩² = 1.9. Summed over the polar modes, α is 3.86, and with a mean phonon of 69 meV the length √(ħ/2mω) is 5.4 Å. The polaron is bound by 280 meV, and its mass is 5.5. With the band's anisotropy, the coupling is taken to add to the polaron's mass as α = 5.78 would in a round band. By direction and band, the masses run from about 0.40 to 33 or more, so one mass stands for them only roughly. The polaron's mass counts as no value, since at so strong a coupling it rises steeply with any error in α, and the carrier may trap itself."]}, "run_times": {"this_property": ["r²SCAN DFPT Γ-point phonons, permittivity and Born charges with their ground state (18 atoms, 48 k-points, 576-point k-mesh for the field's response in a reduced basis): 16 min on 16 vCPUs (Intel Xeon).", "r²SCAN single point with band energies (18 atoms, 48 k-points, bands at 56 k-points): 13 s on 16 vCPUs (Intel Xeon).", "Together these used 4.3 vCPU-hours."]}}